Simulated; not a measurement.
{"material": "amorphous Al₀.₈Sr₀.₂O₁.₀₂N₀.₂₅ on InP", "family": "amorphous insulators on silicon, germanium and other cubic channels", "design": {"channel": "InP", "host": "Al", "guest": "Sr", "share": 0.2, "nitrogen": 0.2}, "what": "one cell of amorphous Al₀.₈Sr₀.₂O₁.₀₂N₀.₂₅", "formula": "Al44Sr11N14O56", "method": "Quenched from the melt with the learned potential PET-MAD, which also gave the vibrations, and relaxed with its cell in r²SCAN (our DFT code). The gap with vibrations is from one snapshot, so its difference from the gap at rest is noisy. A gap is at Γ. It passes over one filled level for every 20 anions, and up to as many empty ones that are spread over fewer than ten atoms. Our DFT code is version 0.2.0, and VASP is version 6.6.1, in our patched build r10. PET-MAD gives forces in two ways, as the gradient of its energy and by a quicker direct prediction, which needn't agree with it. This cell was quenched with the gradient, and the glasses in the method's own check against measurements with the direct forces. The optical permittivity is from r²SCAN in VASP.", "check_against_measurements": {"summary": "This method failed its check, against internal photoemission from one group on 12 channels and photoemission from seven groups on silicon. Between channels, a change in the insulator's conduction edge over the channel's valence edge was 0.68 eV off (root mean square), where 0.5 was allowed and predicting no change gives 0.70. A change of insulator was 0.69 eV off for electrons, against 0.64, and 0.87 for holes, against 0.92. Without silica, both were about twice as far off as predicting no change. Against internal photoemission, the conduction edges of insulators other than silica lay 0.5 eV too low on silicon, on average, and 0.5 eV too high on germanium. Barriers for holes were 0.7 eV too high on average, and Al₂O₃'s and HfO₂'s on silicon 0.9 to 2.3 eV too high. Nine of the alloy channels weren't compared, SiGe among them. The channel's gap, which the barrier for electrons subtracts, is unchecked, as are the density, the permittivity and the bonds.", "properties": {}}, "caveats": ["By our own rule, a cell is partly crystallised if its cations' strongest Bragg peak is over half a perfect crystal's. Glassy ones have 0.15 to 0.4 of it, and some lie between.", "The hybrid's gaps of these glasses can miss those of real films by about 2 eV either way. Silica's is 9.9 eV against a measured 8.9 (Afanas'ev and Stesmans, 2000)."], "quench_ps": 13.8, "partly_crystallised": false, "density_g_cm3": 3.337, "optical_permittivity_zz": 3.032, "gap_ev": {"r2scan": 3.154, "hse06": 3.992, "dielectric_dependent_pbe0": 5.399, "dielectric_dependent_pbe0_with_vibrations": 5.476}, "cations": {"Al": {"anions_around": 4.159, "median_bond_angstrom": 1.809}, "Sr": {"anions_around": 6.818, "median_bond_angstrom": 2.636}}, "largest_force_left_ev_angstrom": 0.022, "structure_from_learned_potential": {"lattice_angstrom": [[11.742, 0.0, 0.0], [0.0, 11.742, 0.0], [0.0, 0.0, 11.742]], "sites_fractional": [["Al", 0.4249, 0.3377, 0.5827], ["N", 0.3505, 0.9874, 0.1081], ["O", 0.318, 0.2438, 0.5255], ["O", 0.9037, 0.0706, 0.0543], ["Al", 0.9962, 0.3429, 0.2032], ["Al", 0.7186, 0.7412, 0.5744], ["O", 0.006, 0.7047, 0.7313], ["Al", 0.409, 0.1492, 0.7788], ["Al", 0.6181, 0.4264, 0.389], ["Al", 0.2091, 0.1848, 0.6242], ["Al", 0.5882, 0.0626, 0.1771], ["O", 0.6723, 0.0099, 0.5639], ["O", 0.7497, 0.6388, 0.2239], ["O", 0.8596, 0.6578, 0.5436], ["Sr", 0.9741, 0.2385, 0.832], ["Al", 0.5905, 0.8506, 0.9653], ["Al", 0.7928, 0.7485, 0.0984], ["O", 0.1067, 0.002, 0.1594], ["Al", 0.6975, 0.5572, 0.8262], ["Al", 0.3128, 0.1012, 0.4516], ["N", 0.8352, 0.8455, 0.9498], ["Al", 0.9456, 0.5452, 0.0206], ["O", 0.613, 0.4009, 0.0409], ["O", 0.6502, 0.7529, 0.0591], ["O", 0.7231, 0.133, 0.1844], ["Sr", 0.0423, 0.8265, 0.0055], ["O", 0.6799, 0.3983, 0.8139], ["Sr", 0.535, 0.6016, 0.0926], ["O", 0.3996, 0.735, 0.7475], ["O", 0.3909, 0.6805, 0.2514], ["Sr", 0.7317, 0.2995, 0.6236], ["O", 0.1186, 0.5027, 0.5185], ["O", 0.098, 0.3711, 0.3111], ["Al", 0.1287, 0.4917, 0.8213], ["O", 0.9083, 0.3973, 0.5377], ["O", 0.4293, 0.2856, 0.7207], ["O", 0.2439, 0.8623, 0.3225], ["O", 0.0551, 0.8284, 0.5184], ["O", 0.9309, 0.0355, 0.5276], ["Al", 0.1769, 0.3355, 0.0231], ["Al", 0.3891, 0.1361, 0.0593], ["O", 0.6231, 0.6198, 0.6274], ["N", 0.5641, 0.3752, 0.5231], ["Al", 0.1715, 0.0173, 0.8245], ["Al", 0.9293, 0.5977, 0.8076], ["Al", 0.1265, 0.5141, 0.3625], ["Sr", 0.4721, 0.8285, 0.4037], ["Al", 0.8021, 0.9565, 0.052], ["Al", 0.3135, 0.865, 0.0183], ["Al", 0.6809, 0.6375, 0.356], ["O", 0.2838, 0.4948, 0.3769], ["O", 0.4496, 0.0465, 0.4716], ["Sr", 0.2955, 0.3112, 0.2574], ["Sr", 0.4563, 0.4053, 0.8806], ["O", 0.459, 0.4389, 0.2177], ["O", 0.057, 0.255, 0.0857], ["Al", 0.2035, 0.596, 0.0239], ["O", 0.232, 0.9, 0.8936], ["N", 0.5571, 0.6122, 0.8557], ["Al", 0.7515, 0.2278, 0.3021], ["Al", 0.9429, 0.7635, 0.6133], ["O", 0.8226, 0.8761, 0.1759], ["N", 0.8267, 0.5245, 0.9214], ["O", 0.9266, 0.6731, 0.1104], ["O", 0.0853, 0.9567, 0.7185], ["Al", 0.5847, 0.9434, 0.6765], ["Al", 0.4184, 0.6755, 0.8816], ["O", 0.3328, 0.5734, 0.9457], ["Al", 0.5544, 0.3308, 0.1622], ["Al", 0.2545, 0.5579, 0.5717], ["N", 0.6252, 0.8597, 0.8089], ["O", 0.0927, 0.2772, 0.6347], ["O", 0.2836, 0.243, 0.0609], ["O", 0.8087, 0.1275, 0.7259], ["Sr", 0.2022, 0.7671, 0.7261], ["O", 0.7887, 0.6654, 0.7664], ["Al", 0.0564, 0.1017, 0.0652], ["O", 0.4489, 0.1602, 0.9206], ["Al", 0.5299, 0.5316, 0.5485], ["Al", 0.8889, 0.5717, 0.2239], ["N", 0.9156, 0.4503, 0.136], ["Sr", 0.6548, 0.125, 0.8788], ["Sr", 0.0268, 0.2028, 0.4253], ["O", 0.444, 0.7973, 0.9743], ["O", 0.9658, 0.5574, 0.3526], ["Al", 0.7808, 0.8167, 0.8076], ["O", 0.2673, 0.1133, 0.3115], ["Al", 0.0381, 0.4143, 0.6106], ["Al", 0.2527, 0.7334, 0.2289], ["O", 0.2621, 0.1204, 0.7528], ["Al", 0.8161, 0.0153, 0.6266], ["N", 0.2236, 0.744, 0.0812], ["Al", 0.8798, 0.5279, 0.4705], ["O", 0.0889, 0.091, 0.9214], ["O", 0.5123, 0.0612, 0.7235], ["O", 0.1559, 0.3574, 0.8787], ["O", 0.2615, 0.7046, 0.527], ["Al", 0.4079, 0.5462, 0.315], ["O", 0.6021, 0.99, 0.3134], ["O", 0.7464, 0.5086, 0.41], ["Al", 0.842, 0.1945, 0.1126], ["O", 0.6979, 0.7665, 0.4246], ["O", 0.7031, 0.1757, 0.4304], ["O", 0.6413, 0.9847, 0.0422], ["N", 0.0679, 0.5897, 0.9296], ["Al", 0.066, 0.9778, 0.5727], ["O", 0.2134, 0.55, 0.7165], ["O", 0.1501, 0.6664, 0.3217], ["N", 0.4975, 0.188, 0.1602], ["Al", 0.243, 0.9951, 0.2226], ["O", 0.8023, 0.2596, 0.9823], ["O", 0.6588, 0.3435, 0.2733], ["Al", 0.7437, 0.3952, 0.9602], ["O", 0.9937, 0.467, 0.7439], ["Sr", 0.8075, 0.9354, 0.3606], ["O", 0.3894, 0.4909, 0.5897], ["N", 0.5407, 0.5739, 0.3934], ["Al", 0.1694, 0.7708, 0.4304], ["O", 0.565, 0.8152, 0.5997], ["Al", 0.5946, 0.071, 0.4446], ["Al", 0.5487, 0.7246, 0.7294], ["N", 0.8203, 0.8567, 0.6511], ["O", 0.194, 0.464, 0.1001], ["N", 0.1796, 0.0676, 0.5254], ["N", 0.8983, 0.2344, 0.2571]]}, "structure_after_r2scan": {"lattice_angstrom": [[11.711, -0.175, 0.104], [-0.175, 11.502, -0.005], [0.104, -0.005, 11.983]], "sites_fractional": [["Al", 0.4256, 0.341, 0.5879], ["N", 0.3469, 0.9912, 0.1008], ["O", 0.3213, 0.2475, 0.5264], ["O", 0.9059, 0.0713, 0.0568], ["Al", 0.0016, 0.341, 0.2041], ["Al", 0.7203, 0.7461, 0.5703], ["O", 0.0067, 0.6971, 0.7264], ["Al", 0.408, 0.1482, 0.7761], ["Al", 0.6202, 0.4239, 0.3947], ["Al", 0.2095, 0.1878, 0.623], ["Al", 0.5872, 0.06, 0.1774], ["O", 0.6732, 0.0114, 0.5638], ["O", 0.7489, 0.6353, 0.2237], ["O", 0.8597, 0.6593, 0.5412], ["Sr", 0.9729, 0.2312, 0.8296], ["Al", 0.5942, 0.8453, 0.9619], ["Al", 0.7894, 0.7416, 0.0992], ["O", 0.1084, 0.9997, 0.1603], ["Al", 0.6956, 0.5544, 0.8366], ["Al", 0.3132, 0.1036, 0.4504], ["N", 0.835, 0.8445, 0.9468], ["Al", 0.9457, 0.5437, 0.0211], ["O", 0.6117, 0.4073, 0.0476], ["O", 0.6477, 0.7461, 0.0571], ["O", 0.7243, 0.1296, 0.1887], ["Sr", 0.0419, 0.829, 0.0115], ["O", 0.6779, 0.3919, 0.8255], ["Sr", 0.5163, 0.6029, 0.0906], ["O", 0.4004, 0.7312, 0.7443], ["O", 0.3916, 0.6804, 0.2544], ["Sr", 0.7323, 0.3063, 0.6315], ["O", 0.1063, 0.5163, 0.5075], ["O", 0.1008, 0.3738, 0.3093], ["Al", 0.1245, 0.4865, 0.8223], ["O", 0.9148, 0.4011, 0.5459], ["O", 0.4268, 0.2895, 0.7233], ["O", 0.2472, 0.8655, 0.3189], ["O", 0.0586, 0.8273, 0.5191], ["O", 0.9312, 0.0363, 0.5268], ["Al", 0.1817, 0.338, 0.0239], ["Al", 0.3932, 0.1401, 0.0543], ["O", 0.6273, 0.6216, 0.627], ["N", 0.5661, 0.3763, 0.5284], ["Al", 0.1696, 0.0139, 0.8229], ["Al", 0.9267, 0.5954, 0.8121], ["Al", 0.1197, 0.5187, 0.3592], ["Sr", 0.4701, 0.8261, 0.4124], ["Al", 0.8011, 0.9546, 0.0495], ["Al", 0.3138, 0.8665, 0.0123], ["Al", 0.6863, 0.6388, 0.357], ["O", 0.284, 0.4996, 0.3913], ["O", 0.4482, 0.0465, 0.4744], ["Sr", 0.2909, 0.311, 0.2541], ["Sr", 0.452, 0.3952, 0.8905], ["O", 0.4569, 0.4391, 0.2243], ["O", 0.0703, 0.2514, 0.095], ["Al", 0.1994, 0.5983, 0.0197], ["O", 0.2321, 0.8952, 0.8884], ["N", 0.5536, 0.609, 0.8544], ["Al", 0.7516, 0.2295, 0.3023], ["Al", 0.9441, 0.7614, 0.6145], ["O", 0.8193, 0.8743, 0.1714], ["N", 0.8234, 0.5274, 0.9301], ["O", 0.9261, 0.6715, 0.1105], ["O", 0.083, 0.9571, 0.716], ["Al", 0.5856, 0.9439, 0.6777], ["Al", 0.4158, 0.6735, 0.8759], ["O", 0.3186, 0.5706, 0.9292], ["Al", 0.5551, 0.3336, 0.1668], ["Al", 0.2552, 0.552, 0.5482], ["N", 0.6276, 0.8592, 0.8073], ["O", 0.0962, 0.2836, 0.6368], ["O", 0.3012, 0.2609, 0.0532], ["O", 0.8084, 0.1279, 0.7245], ["Sr", 0.2037, 0.7621, 0.7186], ["O", 0.7895, 0.6606, 0.7713], ["Al", 0.0588, 0.0987, 0.0667], ["O", 0.4487, 0.1597, 0.9149], ["Al", 0.5324, 0.5346, 0.5493], ["Al", 0.8858, 0.566, 0.2214], ["N", 0.9189, 0.4438, 0.1341], ["Sr", 0.653, 0.126, 0.8792], ["Sr", 0.0144, 0.2205, 0.4417], ["O", 0.4437, 0.7955, 0.9701], ["O", 0.9622, 0.5555, 0.346], ["Al", 0.7829, 0.8157, 0.8061], ["O", 0.2772, 0.1132, 0.3104], ["Al", 0.0497, 0.4308, 0.6222], ["Al", 0.2558, 0.7348, 0.2267], ["O", 0.2607, 0.119, 0.7491], ["Al", 0.8161, 0.0156, 0.6242], ["N", 0.2266, 0.7438, 0.0815], ["Al", 0.885, 0.5279, 0.471], ["O", 0.0914, 0.0849, 0.9249], ["O", 0.5128, 0.0618, 0.723], ["O", 0.1508, 0.3543, 0.8845], ["O", 0.2662, 0.7087, 0.5206], ["Al", 0.4107, 0.5473, 0.3222], ["O", 0.5975, 0.9899, 0.3148], ["O", 0.7497, 0.5079, 0.4119], ["Al", 0.8432, 0.1955, 0.1158], ["O", 0.704, 0.7714, 0.4237], ["O", 0.7049, 0.1782, 0.4301], ["O", 0.642, 0.9824, 0.0412], ["N", 0.0671, 0.5919, 0.9267], ["Al", 0.065, 0.9791, 0.572], ["O", 0.1877, 0.5192, 0.691], ["O", 0.1515, 0.6684, 0.3199], ["N", 0.5021, 0.1867, 0.1536], ["Al", 0.246, 0.9965, 0.2204], ["O", 0.8003, 0.2563, 0.9873], ["O", 0.6569, 0.3438, 0.2766], ["Al", 0.7418, 0.3933, 0.9676], ["O", 0.9827, 0.4574, 0.756], ["Sr", 0.8092, 0.9491, 0.3489], ["O", 0.3899, 0.4965, 0.5906], ["N", 0.5438, 0.5746, 0.397], ["Al", 0.1718, 0.7741, 0.4282], ["O", 0.5656, 0.8153, 0.6003], ["Al", 0.5944, 0.0706, 0.4468], ["Al", 0.5514, 0.7207, 0.7279], ["N", 0.8219, 0.8556, 0.6527], ["O", 0.1933, 0.4691, 0.1005], ["N", 0.1776, 0.0724, 0.5223], ["N", 0.9001, 0.2321, 0.2599]]}, "run_times": ["r²SCAN and HSE06 on the channel's crystal in our DFT code (8 atoms): 28 s on 16 vCPUs (AMD EPYC).", "melt and quench of the insulator on the channel with PET-MAD, 10 runs (269 atoms): 1,172 to 1,693 s each on 16 vCPUs (AMD EPYC, Intel Xeon).", "r²SCAN relaxation of the stack in our DFT code, 10 runs (269 atoms): 198 to 366 s each on 16 vCPUs (AMD EPYC, Intel Xeon).", "melt, quench and vibrations of the glass with PET-MAD, on its energy's gradient, 6 runs (125 atoms): 3,577 to 3,796 s each on 4 vCPUs (AMD EPYC).", "r²SCAN relaxation of the glass in our DFT code, 6 runs (125 atoms): 117 to 404 s each on 16 vCPUs (AMD EPYC).", "levels of the glass in our DFT code, once with HSE06 and twice with dielectric-dependent PBE0, 6 runs (125 atoms): 162 to 287 s each on 16 vCPUs (AMD EPYC, Intel Xeon)."]}